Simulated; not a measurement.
{"formula": "CoZr3S6", "space_group": "R-3", "property": "relaxed structure and formation energy", "method": {"name": "r²SCAN", "program": "dft", "known_error": "On magnetic metals in our tests, it missed measured formation enthalpies by 0.08 eV per atom and volumes by 2% on average. Its competing phases and elements may have used any of our builds. Put on one zero, their energies agreed within 0.13 meV per atom in nine of ten, but about one magnetic run in fifty ended in another state."}, "notes": ["A learned potential took the relaxation's first steps, and DFT finished it. No distortion of lower symmetry was looked for, except any that an order of spins or orbitals brings, so the crystal may be unstable against one.", "The hull is built from a list of measured and predicted phases of these elements, in the same method. Most of those were relaxed by a learned potential and then loosely by DFT, which in a few left the potential's cell as it was.", "In our tests the cohesive energies of 22 transition metals missed by 0.4 eV per atom on average, and a compound carries its elements' errors in proportion.", "The states at the Fermi level are averaged over about 0.1 eV.", "A label such as Zr1 counts that element's sites, in the structure's order.", "Through its 6 S, Co shares faces with 2 Zr, and corners with 12 Zr. Through its 6 S, Zr1 shares edges with 6 Zr, and corners with 6 Co. Through its 6 S, Zr2 shares a face with 1 Co, edges with 6 Zr, and corners with 3 Co.", "Our list of phases has no other structure of this formula, so none was compared.", "Without a U, r²SCAN can turn an insulating sulfide or selenide with moments into a metal, as r²SCAN did GaV₄S₈ in our tests, though most such metals had no gap in HSE06 either.", "r²SCAN can give a metal moments that are too large, or that the real one lacks, and can choose the wrong order.", "r²SCAN puts the magnetic metals Cr, Fe and Co too low in energy beside many of their compounds, so this crystal's energy above the hull may be too high."], "caution": "Some of these results are doubtful; see the notes after them.", "structure": {"cell": {"a": 6.27, "c": 17.457}, "sites": [["Co", "3a", 0, 0, 0], ["Zr", "3b", 0, 0, 0.5], ["Zr", "6c", 0, 0, 0.1711], ["S", "18f", 0.0044, 0.3275, 0.0801]], "relaxed_in": "r²SCAN", "before_relaxation": {"source": "a guess, made by putting other elements into a known structure and scaling its cell", "space_group": "R-3", "cell": {"a": 6.137, "c": 17.665}, "sites": [["Co", "3a", 0, 0, 0], ["Zr", "3b", 0, 0, 0.5], ["Zr", "6c", 0, 0, 0.1723], ["S", "18f", 0.0052, 0.3264, 0.0793]]}}, "values": {"formation_energy_eV_per_atom": -1.591, "energy_above_hull_meV_per_atom": 23, "cohesive_energy_eV_per_atom": 5.54, "band_gap_eV": 0.0, "states_at_fermi_level_per_eV_per_atom": 0.34, "unenhanced_sommerfeld_coefficient_mJ_per_K2_per_mol_of_atoms": 0.8, "density_g_per_cm3": 4.4, "volume_Å3_per_atom": 19.81, "magnetic_order": "ferromagnetic", "kind_of_order_is_decided_in_this_method": false, "net_moment_μB_per_formula_unit": 1.74, "dimensions_of_bonding": 3, "is_polar": false, "nearest_neighbours_Å": {"Co–S": 2.47, "Zr–S": 2.57}, "neighbours": {"Co": "6 S at 2.47 Å and 2 Zr at 2.99 Å [CoS₆ octahedron]", "Zr1": "6 S at 2.58 Å [ZrS₆ octahedron]", "Zr2": "6 S (3 at 2.57 and 3 at 2.59 Å) and 1 Co at 2.99 Å [ZrS₆ octahedron]", "S": "1 Co at 2.47 Å and 3 Zr (1 at 2.57, 1 at 2.58 and 1 at 2.59 Å)"}, "shortest_distances_of_other_pairs_Å": {"Zr–Zr": 3.62}, "lowest_mixture_of_other_formulas": [{"formula": "ZrS2", "space_group": "P-3m1", "share_of_atoms": 0.9, "formation_energy_eV_per_atom": -1.793, "structure_is_from": "the Materials Project"}, {"formula": "Co", "share_of_atoms": 0.1}], "energy_above_that_mixture_meV_per_atom": 23}, "notes_on_the_results": {"notes": ["The formation energy is relative to ferromagnetic fcc Co (lower in r²SCAN than its usual form), ω-Zr (lower in r²SCAN than its usual form) and orthorhombic S₈.", "The magnetic order is undecided, since the lowest states are too close to rank with confidence."]}, "run_times": {"relaxation_and_ground_state": ["The learned potential PET-OMat, first guess at the structure, which DFT may not use (10 atoms): 9 s on 4 vCPUs (AMD EPYC).", "r²SCAN single point, 3 runs (10 atoms): from 9 s (4×4×4 k-mesh, spin-polarised) to 12 s (100 k-points, spin-polarised, light settings) on 4 vCPUs (AMD EPYC), summing to 32 s.", "r²SCAN single point, 13 runs (spin-polarised): from 6 s (10 atoms, 245 k-points, light settings) to 66 s (40 atoms, 80 k-points, light settings) on 16 vCPUs (AMD EPYC), summing to 4.7 min.", "r²SCAN relaxation (10 atoms, 6×6×6 k-mesh, spin-polarised, 6 steps): 18 s on 16 vCPUs (AMD EPYC).", "r²SCAN single point with band energies (10 atoms, 8×8×8 k-mesh, bands at 246 k-points, spin-polarised): 20 s on 16 vCPUs (AMD EPYC).", "Together these used 89 vCPU-minutes."]}}